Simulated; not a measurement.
{"formula": "Ag5F", "space_group": "Cm", "property": "Bader charges", "method": {"name": "r²SCAN, with Bader's analysis of the density", "program": "our DFT code", "known_error": "In our tests on over 100 crystals, our DFT code's and VASP's mean charges of an element differed by 0.01 e in the median, and by about 0.3 e at most, in perchlorates, where our DFT code's match a calculation with all the electrons."}, "notes": ["Sites are numbered by element in the order of the structure's list, and are given only where an element's atoms differ by 0.05 e or more.", "A Bader charge is not an oxidation state: in a salt it's usually smaller, and in an alloy it also counts how the atoms share the space.", "Our own script averages the atoms' charges, and gives any maximum of the density on a bond between two like atoms of a non-metal or metalloid to those atoms.", "Electrons between the atoms, as in an electride, count as an atom's unless the density has a maximum there."], "values": {"mean_charges_e": {"Ag": 0.15, "F": -0.75}, "charges_of_unlike_sites_e": {"Ag1": 0.02, "Ag2": 0.09, "Ag3": 0.25, "Ag4": 0.25, "Ag5": 0.14}, "mean_basin_volumes_Å3": {"Ag": 17.5, "F": 11.2}}, "structure": {"cell": {"a": 14.237, "b": 2.894, "c": 4.893, "beta": 102.2}, "sites": [["Ag", "2a", 0, 0, 0], ["Ag", "2a", 0.1177, 0, 0.5809], ["Ag", "2a", 0.3203, 0, 0.8953], ["Ag", "2a", 0.4409, 0, 0.4469], ["Ag", "2a", 0.6754, 0, 0.1017], ["F", "2a", 0.803, 0, 0.4805]], "relaxed_in": "r²SCAN", "starting_structure": "a calculated one from the Alexandria database"}, "ground_state": {"method": "r²SCAN", "program": "our DFT code", "energy_above_hull_meV_per_atom": 91, "magnetic_order": "none"}, "run_times": {"this_property": ["Our DFT code, r²SCAN single point with Bader charges (6 atoms, 972 k-points): 90 s on 4 vCPUs (Intel Xeon)."]}}